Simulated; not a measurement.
{"formula": "Ti2OF5", "space_group": "P3_221", "property": "piezoelectric response", "method": {"name": "r²SCAN+U (U = 1.4 eV on Ti), from the Berry phases and stresses of strained cells, the Born charges and the vibrations at Γ, at 0 K", "program": "dft", "known_error": "In our tests of r²SCAN on three crystals like wurtzite, d₃₃ was 2 to 20% from the measured one, and a soft crystal's coefficients, or those whose electrons' and atoms' parts largely cancel, can be much further off; none of those tests was on a magnet."}, "notes": ["The remaining notes are on the crystal's structure and ground state.", "In our tests on five chlorides and bromides, the gap in r²SCAN with a U was up to 1.5 eV too narrow. We have tested no fluoride, whose gap may be several eV too narrow.", "r²SCAN+U can choose the wrong magnetic order, or give one to a crystal that really has none.", "A U can give moments to a compound with one d electron that really has none, as it does the metal SrVO₃, and VO₂, whose ions really pair."], "caution": "The crystal's structure or ground state is in some doubt; see the notes after the results.", "structure": {"cell": {"a": 5.374, "c": 13.504}, "sites": [["Ti", "6c", 0.0156, 0.3227, 0.0788], ["O", "3a", 0.867, 0, "2/3"], ["F", "3b", 0.7703, 0, "1/6"], ["F", "6c", 0.1223, 0.681, 0.5067], ["F", "6c", 0.2372, 0.6831, 0.0039]], "relaxed_in": "r²SCAN+U (U = 1.4 eV on Ti)", "starting_structure": "a guess, made by putting other elements into another crystal's structure, and relaxing or resizing it with learned potentials"}, "values": {"largest_longitudinal_e_C_per_m2": null, "largest_longitudinal_d_pC_per_N": null, "largest_shear_d_pC_per_N": null, "size_of_hydrostatic_d_pC_per_N": null, "largest_longitudinal_g_mV_m_per_N": null, "largest_thickness_coupling_k2_percent": null, "largest_shear_thickness_coupling_k2_percent": null, "largest_clamped_film_e31f_C_per_m2": null, "largest_harvesting_figure_GPa": null, "e_C_per_m2": null, "d_pC_per_N": null}, "ground_state": {"method": "r²SCAN+U", "program": "dft", "energy_above_hull_meV_per_atom": 21, "magnetic_order": "ferromagnetic", "kind_of_order_is_decided_in_this_method": false}, "notes_on_the_results": {"notes": ["For one entry of the Born tensor of the site O, r²SCAN+U gives −3.80 e and HSE06 gives −7.01 e. So large a difference is rare in our runs, and either calculation's Born charges may be far off, as may any figure that rests on them.", "No reliable coefficients were found. A vibration at Γ is imaginary, at 588i cm⁻¹, so in r²SCAN+U the crystal would distort, unless zero-point motion or heat holds it. The response to a strain is given only at a minimum. That vibration's kinetic energy is 60% O, 22% F and 18% Ti. Moving the atoms along the vibration at 588i cm⁻¹ would lower the space group to P3_2.", "The remaining notes are on the crystal's structure and ground state.", "The search of magnetic orders also led to another form, with space group C2 and 13.80 Å³ per atom, which is 5 meV per atom lower.", "Another structure of this formula, one built by analogy with a form of V₂OF₅, in space group P2_1, lies 11 meV per atom below the crystal.", "The magnetic order is undecided, since the lowest states are too close to rank with confidence.", "The gap depends on the order: in r²SCAN+U and on the same k-points, another state, with opposed spins and no net moment, has no gap."]}, "run_times": {"this_property": ["r²SCAN+U finite-difference Γ-point phonons with their ground state (24 atoms, 72 k-points, spin-polarised): 20 min on 16 vCPUs (Intel Xeon).", "r²SCAN+U single point with Berry-phase polarisation, 25 runs (24 atoms, 147 k-points, spin-polarised): 24 s to 3.1 min each on 16 vCPUs, summing to 43 min.", "HSE06 single point (24 atoms, 36 k-points, spin-polarised): 2.9 min on 16 vCPUs (Intel Xeon).", "HSE06 DFPT permittivity and Born charges with their ground state (24 atoms, 36 k-points, further k-points of its own for the field's response, spin-polarised): 14 min on 32 vCPUs (Intel Xeon).", "Together these used 25 vCPU-hours."]}}